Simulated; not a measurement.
{"formula": "Fe3Pt2", "space_group": "P4/mmm", "property": "phonon-limited electrical resistivity", "method": {"name": "Harmonic phonons and their coupling to each spin's electrons by linear response in PBEsol, without spin–orbit coupling, and then the Boltzmann equation with the spins held in the ground state's order, whose result our own script scales to the converged plasma energies", "program": "dft", "known_error": "It leaves out magnons and disorder of the spins, and in our tests it gave 0.24 to 0.79 times the measured resistivities of seven magnets that are ordered at 300 K, and Fe's current a polarisation of 21%, against 77% measured in a film (arXiv:2412.20531)."}, "notes": ["Its metals are perfectly ordered here, and a real alloy of them may not be. The resistivity is the ordered model's. Scattering by disorder is left out, and can far outweigh the phonons', so the disordered alloy's may be many times higher.", "The mesh of phonons stands for a supercell 14 Å wide.", "The resistivity that is given without an axis is the inverse of the conductivity's mean over directions, any mean free path is a mean too, and each plasma energy a root mean square.", "Magnons and disorder of the spins are left out. They add to the resistivity and mix the two spins' currents, the more so the nearer the ordering temperature is, which isn't calculated here. Spin–orbit coupling, which mixes the spins, is left out too, and may matter with Pt.", "A magnet's phonons are interpolated plainly, with no correction from the mesh for the Fermi surface, which can put λ a fifth or more off.", "These numbers are for spins that are held in order, which can itself make directions differ. If the real crystal orders only below 300 K, or not at all, then at 300 K its current isn't polarised, and any disordered moments may scatter more than the phonons do.", "It's in PBEsol since we don't run r²SCAN's linear response on magnets.", "The remaining notes are on the crystal's structure and ground state.", "r²SCAN puts the magnetic metals Cr, Fe and Co too low in energy beside many of their compounds, so one that has been made can seem unstable, most of all where that element is among its competing phases.", "r²SCAN can give a metal moments that are too large, or that the real one lacks, and can choose the wrong order."], "caution": "Some of these results are doubtful; see the notes after them.", "structure": {"cell": {"a": 2.762, "c": 17.739}, "sites": [["Fe", "1a", 0, 0, 0], ["Fe", "1d", 0.5, 0.5, 0.5], ["Fe", "2g", 0, 0, 0.2076], ["Fe", "2g", 0, 0, 0.4126], ["Pt", "2h", 0.5, 0.5, 0.1032], ["Pt", "2h", 0.5, 0.5, 0.3131]], "relaxed_in": "r²SCAN", "starting_structure": "a guess, made by putting other elements into another crystal's structure, and relaxing or resizing it with learned potentials"}, "values": {"resistivity_300K_microohm_cm": 5.2, "resistivity_by_axis_300K_microohm_cm": {"a": 4.6, "c": 6.8}, "current_weighted_mean_free_path_300K_nm": 31, "currents_spin_polarisation_towards_the_majority_percent": 86, "largest_size_of_that_polarisation_along_any_direction_percent": 93, "carriers_by_spin": {"majority": {"plasma_energy_eV": 5.0, "states_at_fermi_level_per_eV_per_atom": 0.21, "electron_phonon_coupling_lambda": 0.15, "transport_electron_phonon_coupling": 0.13}, "minority": {"plasma_energy_eV": 3.0, "states_at_fermi_level_per_eV_per_atom": 0.44, "electron_phonon_coupling_lambda": 0.53, "transport_electron_phonon_coupling": 0.6}}}, "ground_state": {"method": "r²SCAN", "program": "dft", "energy_above_hull_meV_per_atom": 16, "magnetic_order": "ferromagnetic"}, "notes_on_the_results": {"notes": ["The values aren't for the structure given, but for the one to which it relaxes again in PBEsol, where its volume is 3.8% smaller. The moments within its atoms' spheres are 12% below the ground state's, and its net moment is 8.99 μB per formula unit, against the ground state's 9.98.", "The current is shared between the spins by Ziman's formula, as if only phonons scattered, and no collision flipped a spin. Its polarisation is then +86% in the mean over directions, and runs from +83% to +93% with the direction.", "Any mean free path isn't scaled to the converged plasma energies, and its convergence wasn't checked. With an eighth of the points on the mesh for the Fermi surface, the resistivity differs by up to 4%. For any spin that carries much of the current, the full mesh's density of states is within 3% of the converged one. The phonons' own mesh wasn't refined. The phonons were calculated directly at none of the wavevectors that would double the primitive cell, so an instability there could be missed."]}, "run_times": {"this_property": ["PBEsol single point, 2 runs (10 atoms, spin-polarised): 8 s (64 k-points) and 67 s (676 k-points) on 4 vCPUs.", "PBEsol relaxation (10 atoms, 392 k-points, spin-polarised, 6 steps): 15 s on 16 vCPUs (AMD EPYC).", "PBEsol DFPT electron–phonon coupling with its ground state and Boltzmann resistivity (10 atoms, 200 k-points, 25-point q-mesh, 5,400-point fine k- and q-mesh, spin-polarised): 54 min on 60 vCPUs (Intel Xeon).", "Together these used 54 vCPU-hours."]}}